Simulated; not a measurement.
{"formula": "RbNaS", "space_group": "P4/nmm", "property": "point defect", "of": {"defect": "Rb vacancy"}, "method": {"name": "HSE06 supercell at one k-point, with the atoms held where r²SCAN+rVV10 left them after a search in PBEsol, and corrected for its size", "program": "VASP 6.6.1, with our DFT code for the band gap and the permittivities, and pydefect 0.10.1 for the correction", "known_error": "This sort of defect wasn't checked systematically, but donors' levels deeper than 0.1 eV were 0.3 eV from measured ones on average, and anion vacancies' 0.5 eV; it binds localised holes less deeply than our study in r²SCAN, by up to 2 eV in the widest gaps."}, "notes": ["Charges from +1 to −1 were calculated, in a supercell of 48 atoms whose images lie 12.0 Å apart. There, at one mean-value k-point, away from Γ, VASP relaxed five defect structures with PBEsol, and then, with r²SCAN+rVV10, the best at each charge that the defect held. A relaxation stops, often at its first step in the second functional, once it is predicted to gain under 4 meV more in the first or 8 meV in the second, and that gain is counted. One that runs out of steps may have up to 50 meV left. The size correction (after Kumagai and Oba) uses a static permittivity of 6.9 to 7.6 by axis.", "The remaining notes are on the crystal's structure and ground state.", "The gap in r²SCAN+rVV10 is typically 20 to 30% too narrow, by our tests."], "caution": "Some of these results are doubtful; see the notes after them.", "structure": {"origin_choice": 2, "cell": {"a": 4.664, "c": 7.508}, "sites": [["Rb", "2c", 0.25, 0.25, 0.3509], ["Na", "2a", 0.75, 0.25, 0], ["S", "2c", 0.25, 0.25, 0.7943]], "relaxed_in": "r²SCAN+rVV10", "starting_structure": "a measured one from the Crystallography Open Database"}, "values": {"host_band_gap_eV": 3.46, "stable_charges": [0, -1], "further_charges_may_be_stable": true, "transition_levels": [{"charges": "0/-1", "above_valence_band_eV": null, "below_conduction_band_eV": null}]}, "ground_state": {"method": "r²SCAN+rVV10", "program": "our DFT code", "energy_above_hull_meV_per_atom": 0, "magnetic_order": "none"}, "notes_on_the_results": {"notes": ["VASP then ran HSE06 on two of the defect's structures and on the perfect cell, with the atoms held. Those are the states that were stable in r²SCAN or might become so, and the hybrid hasn't tested any other charge. The valence-band top is the perfect cell's highest level, moved by r²SCAN's step from its k-point to the true top, and the gap of 3.5 eV is HSE06's by our DFT code.", "As the Fermi level rises through the gap, the defect's charge goes from 0 to −1. (0/−1) isn't settled: at a charge of 0, the study in r²SCAN, with self-interaction taken out, traps its hole, and the hybrid binds it less than that study does, and by under 0.6 eV if at all, on a structure from that study. It isn't known whether the defect can turn positive.", "Counting from the valence-band top, the study from r²SCAN+rVV10's energies, in the same gap, has (0/−1) at 0.77 eV. That study's energy at a charge of 0 isn't plain r²SCAN's, whose self-interaction tends to spread a carrier. The trapped hole's energy is taken from its orbital, as calculated in the same structure without that carrier.", "At a charge of −1, its 5 nearest S (at first 3.33 to 3.47 Å away) move about 0.15 Å outwards, its 4 nearest Na (at first 3.52 Å away) move about 0.15 Å inwards, and its 4 nearest Rb (at first 3.99 Å away) move about 0.25 Å inwards.", "In HSE06 some of the charge is in a band at a charge of 0, so that state is left out.", "With self-interaction taken out, the study in r²SCAN traps a hole 0.77 eV from the valence-band top, at a charge of 0. Methods can differ by half an eV or more on such a carrier, even on one structure.", "These further numbers aren't settled. A state at a charge of 0 isn't counted, since some of the charge is in a band. If it is counted, then by HSE06's own states, at 0 and −1, (0/−1) lies 0.19 eV above the valence-band top. The energy of so spread a hole depends on the cell. At its one k-point, the perfect crystal's highest filled level lies 0.10 eV below the valence-band top, and the hole gains up to 0.10 eV by exchange with itself.", "No starting structure put a second hole into the first one's distortion, so a state with two may lie lower than any here, which would deepen its level or add one.", "HSE06 often makes so wide a gap too narrow, by a few tenths of an eV or, in the widest, by over 2 eV, so levels may lie further from one edge or both than is given, and one just inside the true gap may be missed.", "The remaining notes are on the crystal's structure and ground state.", "Learned potentials relaxed some other structures of this formula and put them higher, and DFT didn't calculate them, so one may still be lower."]}, "run_times": {"this_property": ["Our DFT code, r²SCAN single point, 2 runs (6 atoms): 6 s (75 k-points) and 9 s (256 k-points) on 4 vCPUs (AMD EPYC).", "Our DFT code, r²SCAN single point with band energies, 3 runs (6 atoms, 75 k-points): from 4 s (bands at 5 k-points) to 10 s (bands at 63 k-points) on 4 vCPUs (AMD EPYC), summing to 22 s.", "Our DFT code, HSE06 single point (6 atoms, 32 k-points): 8 s on 16 vCPUs (Intel Xeon).", "Our DFT code, r²SCAN single point with band energies (6 atoms, 128 k-points, bands at 4 k-points): 5 s on 4 vCPUs (Intel Xeon).", "Our DFT code, r²SCAN DFPT Γ-point phonons, permittivity and Born charges with their ground state (6 atoms, 75 k-points, further k-points of its own for the field's response): 22 s on 4 vCPUs (Intel Xeon).", "pydefect, finite-size charge corrections, 12 runs: 2 to 3 s each on 4 vCPUs, summing to 26 s.", "Its runs, timed or not, include those on the perfect crystal, and the semilocal search for the defect's structures."]}}